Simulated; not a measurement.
{"formula": "MnAu2", "space_group": "I4/mmm", "property": "phonon-limited electrical resistivity", "method": {"name": "Harmonic phonons and their coupling to each spin's electrons by linear response in PBEsol, without spin–orbit coupling, and then the Boltzmann equation with the spins held in the ground state's order, whose result our own script scales to the converged plasma energies", "program": "dft", "known_error": "It leaves out magnons and disorder of the spins, and in our tests it gave 0.24 to 0.79 times the measured resistivities of seven magnets that are ordered at 300 K, and Fe's current a polarisation of 21%, against 77% measured in a film (arXiv:2412.20531)."}, "notes": ["The mesh of phonons stands for a supercell 13 Å wide.", "The resistivity that is given without an axis is the inverse of the conductivity's mean over directions, any mean free path is a mean too, and each plasma energy a root mean square.", "Magnons and disorder of the spins are left out. They add to the resistivity and mix the two spins' currents, the more so the nearer the ordering temperature is, which isn't calculated here. Spin–orbit coupling, which mixes the spins, is left out too, and may matter with Au.", "A magnet's phonons are interpolated plainly, with no correction from the mesh for the Fermi surface, which can put λ a fifth or more off.", "These numbers are for spins that are held in order, which can itself make directions differ. If the real crystal orders only below 300 K, or not at all, then at 300 K its current isn't polarised, and any disordered moments may scatter more than the phonons do.", "It's in PBEsol since we don't run r²SCAN's linear response on magnets.", "The remaining notes are on the crystal's structure and ground state.", "r²SCAN can give a metal moments that are too large, or that the real one lacks, and can choose the wrong order.", "r²SCAN's large moments on Mn made several metals' volumes over 5% too large in our tests."], "caution": "Some of these results are doubtful; see the notes after them.", "values": {"resistivity_300K_microohm_cm": 3.9, "resistivity_by_axis_300K_microohm_cm": {"a": 3.9, "c": 4.0}, "current_weighted_mean_free_path_300K_nm": 35, "currents_spin_polarisation_towards_the_majority_percent": 69, "largest_size_of_that_polarisation_along_any_direction_percent": 91, "carriers_by_spin": {"majority": {"plasma_energy_eV": 5.8, "states_at_fermi_level_per_eV_per_atom": 0.15, "electron_phonon_coupling_lambda": 0.15, "transport_electron_phonon_coupling": 0.14}, "minority": {"plasma_energy_eV": 2.9, "states_at_fermi_level_per_eV_per_atom": 0.15, "electron_phonon_coupling_lambda": 0.18, "transport_electron_phonon_coupling": 0.19}}}, "structure": {"cell": {"a": 3.387, "c": 8.754}, "sites": [["Mn", "2a", 0, 0, 0], ["Au", "4e", 0, 0, 0.3396]], "relaxed_in": "r²SCAN", "starting_structure": "a calculated one from the Materials Project"}, "measured": ["The measured Néel temperature is 363 K, by magnetic susceptibility, on a polycrystal (Liu et al., arXiv:1711.03203, 2017)."], "ground_state": {"method": "r²SCAN", "program": "dft", "energy_above_hull_meV_per_atom": 0, "magnetic_order": "ferromagnetic", "kind_of_order_is_decided_in_this_method": false}, "notes_on_the_results": {"notes": ["The values aren't for the structure given, but for the one to which it relaxes again in PBEsol, where its volume is 4.5% smaller. The moments within its atoms' spheres are 7% below the ground state's, and its net moment is 3.95 μB per formula unit, against the ground state's 4.20.", "The current is shared between the spins by Ziman's formula, as if only phonons scattered, and no collision flipped a spin. Its polarisation is then +69% in the mean over directions, and runs from +59% to +91% with the direction.", "Any mean free path isn't scaled to the converged plasma energies, and its convergence wasn't checked. With an eighth of the points on the mesh for the Fermi surface, the resistivity differs by up to 3%. For any spin that carries much of the current, the full mesh's density of states is within 3% of the converged one. The phonons' own mesh wasn't refined. At q = (0.5, 0, 0.5) in the reciprocal axes of the cell that is given, where a distortion would double the primitive cell, the phonons are merely interpolated, so an instability there could be missed.", "The remaining notes are on the crystal's structure and ground state.", "The magnetic order is undecided, since the lowest states are too close to rank with confidence."]}, "run_times": {"this_property": ["PBEsol single point (3 atoms, 200 k-points, spin-polarised): 4 s on 4 vCPUs (Intel Xeon).", "PBEsol relaxation (3 atoms, 864 k-points, spin-polarised, 5 steps): 12 s on 4 vCPUs (Intel Xeon).", "PBEsol relaxation (3 atoms, 4,608 k-points, spin-polarised, 6 steps): 15 s on 16 vCPUs (Intel Xeon).", "PBEsol DFPT electron–phonon coupling with its ground state and Boltzmann resistivity (3 atoms, 864 k-points, 32-point q-mesh, 16,384-point fine k- and q-mesh, spin-polarised): 7.8 min on 60 vCPUs (Intel Xeon).", "Together these used 7.9 vCPU-hours."]}}